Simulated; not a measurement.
{"formula": "Sn2TaNbS4", "space_group": "P-6m2", "property": "electric field gradients and quadrupole couplings", "method": {"name": "r²SCAN", "program": "dft", "known_error": "In our tests on 74 crystals, 83 quadrupole couplings of various elements lay typically 10% from the measured ones, and within 25% four times in five, though small ones can be far off."}, "notes": ["The gradients are for atoms at rest. Vzz is the tensor's principal value of largest size. A coupling is the size of eQVzz/h, for the isotope's tabulated quadrupole moment Q (Stone, IAEA, INDC(NDS)-0833, 2021). A site's number counts its element's sites in the structure's order.", "Spin–orbit coupling is left out, which can move the gradients at and beside Sn and Ta. In our tests it moved some heavy elements' by next to nothing, and Bi's in Bi₂Se₃ by over half."], "caution": "Some of these results are doubtful; see the notes after them.", "structure": {"cell": {"a": 3.337, "c": 17.469}, "sites": [["Sn", "2g", 0, 0, 0.2515], ["Ta", "1c", "1/3", "2/3", 0], ["Nb", "1f", "2/3", "1/3", 0.5], ["S", "2g", 0, 0, 0.0885], ["S", "2g", 0, 0, 0.4111]], "relaxed_in": "r²SCAN", "starting_structure": "a calculated one from the Open Quantum Materials Database"}, "values": {"sites": {"Sn": {"Vzz_1e21_V_per_m2": 15.0, "asymmetry": 0.0}, "Ta": {"Vzz_1e21_V_per_m2": -9.8, "asymmetry": 0.0, "isotope": "181Ta", "quadrupole_coupling_size_MHz": 751, "highest_NQR_line_MHz": 161}, "Nb": {"Vzz_1e21_V_per_m2": -4.4, "asymmetry": 0.0, "Vzz_axis": "along c", "isotope": "93Nb", "quadrupole_coupling_size_MHz": 34.0, "highest_NQR_line_MHz": 5.67}, "S1": {"Vzz_1e21_V_per_m2": 1.65, "asymmetry": 0.0, "isotope": "33S", "quadrupole_coupling_size_MHz": 2.78, "highest_NQR_line_MHz": 1.39}, "S2": {"Vzz_1e21_V_per_m2": 2.14, "asymmetry": 0.0, "isotope": "33S", "quadrupole_coupling_size_MHz": 3.59, "highest_NQR_line_MHz": 1.79}}}, "ground_state": {"method": "r²SCAN", "program": "dft", "energy_above_hull_meV_per_atom": 1, "magnetic_order": "none"}, "notes_on_the_results": {"notes": ["By Löwdin's projections, Nb's d orbitals hold 4.19 electrons, and dxy + dx²−y² − (dxz + dyz)/2 − dz² is −0.02, with z along the axis of Vzz. These counts move charge from anions to cations, so they compare only between sites with like neighbours, and to about 0.03 electron. A positive imbalance makes Vzz more positive, but uneven p orbitals, which aren't counted, often outweigh it.", "At Sn, Ta, S1 and S2, a coarser mesh of k-points may change the gradient by up to a quarter, or by 0.04 × 10²¹ V/m² where it is small."]}, "run_times": {"this_property": ["r²SCAN single point with electric field gradients (8 atoms, 2,880 k-points): 12 s on 16 vCPUs (AMD EPYC).", "r²SCAN single point with electric field gradients (8 atoms, 1,444 k-points): 25 s on 4 vCPUs (AMD EPYC).", "r²SCAN single point (8 atoms, 675 k-points): 18 s on 4 vCPUs (AMD EPYC).", "Together these used 6.1 vCPU-minutes."]}}